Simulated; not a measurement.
{"formula": "Mn2Ga2Se5", "space_group": "P-3m1", "property": "band gap and magnetic moments under pressure", "method": {"name": "r²SCAN+rVV10, from cells of slightly less and more volume with the shape and atoms relaxed, at 0 K", "program": "dft", "known_error": "In our tests of r²SCAN on nine mostly stiff crystals without moments, the gap's dE/d ln V was on average 1.0 eV from the measured one and its dE/dP 7 meV per GPa, though a soft crystal's error per GPa can be many times that, and those tests say nothing of a magnet's slopes."}, "notes": ["Its molecules, chains or layers are only weakly bound to one another, so the modulus, and any slope per GPa, is rough.", "The remaining notes are on the crystal's structure and ground state.", "r²SCAN+rVV10 can choose the wrong magnetic order, or give one to a crystal that really has none."], "caution": "The crystal's structure or ground state is in some doubt; see the notes after the results.", "structure": {"cell": {"a": 3.856, "c": 15.985}, "sites": [["Mn", "2d", "1/3", "2/3", 0.0983], ["Ga", "2d", "1/3", "2/3", 0.6702], ["Se", "1a", 0, 0, 0], ["Se", "2d", "1/3", "2/3", 0.3979], ["Se", "2d", "1/3", "2/3", 0.8153]], "relaxed_in": "r²SCAN+rVV10", "starting_structure": "a calculated one, made by putting other elements into a structure from the Materials Project or the Crystallography Open Database and relaxing it with the learned potential PET-OMat"}, "values": {"gap_slope_with_pressure_meV_per_GPa": 45.3, "gap_slope_with_log_volume_eV": -1.77, "least_direct_gap_slope_with_log_volume_eV": -2.02, "log_moment_slope_with_log_volume": 0.11, "hydrostatic_bulk_modulus_GPa": 39.0}, "ground_state": {"method": "r²SCAN+rVV10", "program": "dft", "energy_above_hull_meV_per_atom": 19, "band_gap_eV": 0.16, "magnetic_order": "antiferromagnetic"}, "notes_on_the_results": {"notes": ["With 1% less and more volume (steps of 0.01 in ln V), and the shape and atoms relaxed, in the same magnetic order, the pressure changes by +0.42 and −0.36 GPa, which is a bulk modulus of 39.0 GPa. Each 1% of volume changes a by 0.22% and c by 0.55%.", "The r²SCAN+rVV10 gap changes by +18 meV when squeezed and by −18 meV when stretched, so dE/d ln V is −1.77 eV and dE/dP is 45.3 meV per GPa.", "The least direct gap changes by +21 meV when squeezed and by −20 meV when stretched, so its dE/d ln V is −2.02 eV and its dE/dP is 51.8 meV per GPa.", "The integral of the spin density's size, which is 1.04 μB per atom, changes by −0.11% when squeezed and by +0.10% when stretched, so d ln m/d ln V is 0.11.", "The remaining notes are on the crystal's structure and ground state.", "In its magnetic order, a distortion shifts atoms by up to 0.02 Å, which is averaged out in the structure that is given.", "Calculated moments can open a gap as narrow as this crystal's in one that is really a metal, as r²SCAN's do in TaSe₂, though a real gap may also be wider."]}, "run_times": {"this_property": ["r²SCAN+rVV10 relaxation in a fixed cell, 9 runs (18 atoms, 96 k-points, spin-polarised): from 21 s (1 step) to 49 s (5 steps) on 16 vCPUs (AMD EPYC), summing to 5.6 min.", "r²SCAN+rVV10 single point with band energies, 2 runs (18 atoms, 96 k-points, spin-polarised): 38 s (bands at 83 k-points) and 44 s (bands at 110 k-points) on 16 vCPUs (AMD EPYC).", "Together these used 1.9 vCPU-hours."]}}